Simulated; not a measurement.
{"formula": "YRhSi2", "space_group": "Cmcm", "property": "plasma frequency and Fermi velocity", "method": {"name": "r²SCAN", "program": "The DFT code and BoltzTraP2 26.3.1", "known_error": "In our tests on 28 metals, its plasma frequencies missed the measured ones by 13% in the median and were mostly too high, most of all in the magnets Fe and FeSn, at 1.7 and 2.6 times the measured."}, "notes": ["BoltzTraP2 interpolated the bands from 1734 irreducible k-points. The sums over the Fermi surface are at 300 K, without spin–orbit coupling. The plasma frequency is Drude's, unscreened. All electrons are taken to have one mean free path λ, which isn't calculated. Correlations that make electrons heavier are left out."], "values": {"plasma_frequency_eV": 5.16, "rms_fermi_velocity_1e5_m_per_s": 6.54, "resistivity_times_mean_free_path_1e-16_ohm_m2": 12.9, "lowest_plasma_frequency_eV": 2.97, "highest_plasma_frequency_eV": 6.38, "resistivity_times_mean_free_path_along_best_axis_1e-16_ohm_m2": 8.56, "resistivity_times_mean_free_path_along_worst_axis_1e-16_ohm_m2": 33.7}, "structure": {"cell": {"a": 4.12, "b": 16.656, "c": 4.119}, "sites": [["Y", "4c", 0, 0.105, 0.25], ["Rh", "4c", 0, 0.3227, 0.25], ["Si", "4c", 0, 0.462, 0.25], ["Si", "4c", 0, 0.7495, 0.25]], "relaxed_in": "r²SCAN", "starting_structure": "a calculated one from the Alexandria database"}, "ground_state": {"method": "r²SCAN", "program": "dft", "energy_above_hull_meV_per_atom": 30, "magnetic_order": "none"}, "notes_on_the_results": {"notes": ["The plasma frequency is 6.38 eV along c, 5.50 along a and 2.97 along b, with a root mean square of 5.16. On their own k-mesh, these sums have 0.42 states per eV and atom at the Fermi level.", "The resistivity times λ is 8.56 × 10⁻¹⁶ Ω m² along c, 11.5 along a and 33.7 along b, with a harmonic mean of 12.9."]}, "run_times": {"this_property": ["r²SCAN single point with band energies (8 atoms, 320 k-points, bands at 102 k-points): 12 s on 4 vCPUs (AMD EPYC).", "r²SCAN single point with band energies, 6 runs (8 atoms, 320 k-points): from 8 s (bands at 246 k-points) to 20 s (bands at 1,734 k-points) on 16 vCPUs (AMD EPYC), summing to 73 s.", "BoltzTraP2, band interpolation and Boltzmann transport, 4 runs (8 atoms, 5 bands): from 5 s (600 irreducible k-points) to 21 s (1,734 irreducible k-points) on 4 vCPUs (AMD EPYC), summing to 40 s.", "Together these used 23 vCPU-minutes."]}}